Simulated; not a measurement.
{"formula": "TbS", "space_group": "Fm-3m", "property": "lattice thermal conductivity", "of": {"temperature_K": 300}, "method": {"name": "the phonons' Boltzmann equation with three-phonon, four-phonon and isotope scattering but none by electrons, and wave-like tunnelling between branches, on forces from r²SCAN", "program": "Our DFT code, phono3py 4.13 and FourPhonon 1.3, with our own scripts for the force constants", "known_error": "In our test on six metals, against the lattice's part in published calculations that have the electrons' scattering, three came within 15% and three were about 2 to 4 times too high, and four carbides and nitrides that we checked for their high values were 4 to 9 times too high."}, "notes": ["The conductivity is a mean over directions, for the perfect lattice as it is at 0 K, whether or not that survives to this temperature.", "The force constants were fitted to the forces in 72 randomly displaced supercells, without the long-range forces of Born charges, which need a gap.", "In r²SCAN the crystal has no gap, or one of under 0.1 eV. Heat that electrons carry, which is most of a good metal's, is left out, and so is their scattering of phonons. In our test, InAs, InSb and black phosphorus, whose calculated gaps are under 0.1 eV, came within 13% of their measured conductivities. Cu, TiC and θ-TaN came within 15% of the lattice's part in published calculations that have that scattering, but W was 4 times as high. Al was about 2 to 3.5 times as high as published even without it.", "The strongest bonds set the cubic forces' share, which says little of a loosely held atom.", "The carriers' medians are weighted by the heat that each mode carries, and that of the free path needn't be the product of the other two. These medians follow whichever modes still carry the heat, so more scattering can raise them.", "Branches are counted from the lowest at each wavevector.", "The phonons' mesh has 9,261 wavevectors, and a listed mode's share of the heat is that of all its equivalent wavevectors together. The modes nearest Γ also stand for the longer waves that the mesh misses, so their shares, and those of the lowest frequencies, depend on the mesh. The four-phonon rates are sampled at random, so the lifetime and share of a mode that is scattered mostly that way can be far off.", "The grains' walls are taken to scatter every phonon.", "The 4f levels of Tb, which scatter phonons and hold heat in a real crystal, are left out.", "The heat capacity and the diffusivity too are the vibrations' alone.", "The supercells' electrons are smeared by 0.2 eV, which weakens any anomaly that comes from the Fermi surface.", "Wavevectors q are in the reciprocal axes of the conventional cell.", "Our tests of these vibrations against measurement had no crystal with a partly filled 4f shell in the core.", "The remaining notes are on the crystal's structure and ground state.", "Tb is calculated as trivalent, with its 4f electrons held in the core, so their moment and levels are left out. Its PAW file is pslibrary's, regenerated with an added f projector that was set by agreement with VASP."], "caution": "Some of these results are doubtful; see the notes after them.", "values": {"conductivity_W_per_m_K": 58, "isotopically_pure_conductivity_W_per_m_K": 58, "conductivity_in_100_nm_grains_W_per_m_K": 14, "lattice_thermal_diffusivity_mm2_per_s": 32, "isochoric_heat_capacity_MJ_per_m3_K": 1.8, "heat_carriers": {"median_free_path_nm": 520, "median_speed_km_per_s": 2.9, "median_lifetime_ps": 170, "percent_of_heat_capacity_that_carries_half_the_heat": 2.0}, "frequency_below_which_heat_is_carried_cm-1": {"50%": 54, "90%": 80}, "percent_of_heat_by_frequency_cm-1": {"0 to 20": 5, "20 to 30": 3, "30 to 40": 15, "40 to 50": 18, "50 to 60": 19, "60 to 70": 17, "70 to 80": 12, "80 to 90": 7, "over 90": 3}, "percent_of_heat_by_branch": {"1": 44, "2": 32, "3": 23, "4": 0, "5": 0, "6": 0}, "modes_that_carry_the_most_heat": [{"branch": 3, "at": "q = (1/21, 1/21, 1/21)", "equivalent_wavevectors": 8, "frequency_cm-1": 20, "speed_km_per_s": 4.0, "lifetime_ps": 840, "percent_of_heat": 3.7}, {"branch": 2, "at": "q = (5/21, 1/7, 1/21)", "equivalent_wavevectors": 48, "frequency_cm-1": 53, "speed_km_per_s": 3.9, "lifetime_ps": 160, "percent_of_heat": 2.4}, {"branch": 3, "at": "q = (2/21, 2/21, 0)", "equivalent_wavevectors": 12, "frequency_cm-1": 36, "speed_km_per_s": 4.3, "lifetime_ps": 390, "percent_of_heat": 2.4}, {"branch": 3, "at": "q = (1/7, 1/21, 1/21)", "equivalent_wavevectors": 24, "frequency_cm-1": 47, "speed_km_per_s": 4.9, "lifetime_ps": 170, "percent_of_heat": 2.3}, {"branch": 1, "at": "q = (5/21, 1/7, 1/21)", "equivalent_wavevectors": 48, "frequency_cm-1": 36, "speed_km_per_s": 2.9, "lifetime_ps": 260, "percent_of_heat": 2.2}, {"branch": 1, "at": "q = (2/7, 4/21, 2/21)", "equivalent_wavevectors": 48, "frequency_cm-1": 50, "speed_km_per_s": 3.3, "lifetime_ps": 200, "percent_of_heat": 2.2}, {"branch": 3, "at": "q = (1/7, 1/7, 1/21)", "equivalent_wavevectors": 24, "frequency_cm-1": 53, "speed_km_per_s": 4.1, "lifetime_ps": 210, "percent_of_heat": 2.0}, {"branch": 2, "at": "q = (4/21, 2/21, 0)", "equivalent_wavevectors": 24, "frequency_cm-1": 38, "speed_km_per_s": 4.3, "lifetime_ps": 200, "percent_of_heat": 1.9}], "heat_capacity_weighted_anharmonic_linewidth_percent_of_frequency": 0.48, "cubic_forces_at_classical_thermal_displacements_percent_of_harmonic": 17, "four_phonon_percent_of_heat_carrying_phonons_scattering": 46, "tunnelling_percent_of_conductivity": 0}, "structure": {"cell": {"a": 5.538}, "sites": [["Tb", "4a", 0, 0, 0], ["S", "4b", 0.5, 0.5, 0.5]], "relaxed_in": "r²SCAN", "starting_structure": "a measured one from the Crystallography Open Database"}, "ground_state": {"method": "r²SCAN", "program": "our DFT code", "energy_above_hull_meV_per_atom": 0, "magnetic_order_without_4f_moments": "none"}, "notes_on_the_results": {"notes": ["Its phonons live so long that scattering by electrons, which is left out, may well dominate. So the conductivity may be several times too high, and fall too fast with temperature.", "The conductivity would be 6% lower in the relaxation-time approximation.", "Our own correction for the longest sound waves, which phono3py's mesh samples poorly, gives 4% of the conductivity.", "No value is given without four-phonon scattering, since it came out over three times as high or unphysical, as can happen where a mode has almost no three-phonon decay on the mesh.", "A separate calculation of its harmonic spectrum, by frozen waves, found no imaginary mode at its own wavevectors."]}, "run_times": {"this_property": ["Drawing of randomly displaced supercells: 1 s on 4 vCPUs (AMD EPYC).", "Our DFT code, r²SCAN single point, 74 runs: from 9 s (20 atoms, 48 k-points) to 63 s (30 atoms, 72 k-points) on 16 vCPUs, summing to 25 min.", "Our DFT code, r²SCAN single point, 2 runs (16 atoms, 56 k-points): 14 to 37 s each on 4 vCPUs.", "phono3py and FourPhonon, phonon Boltzmann transport with three-phonon scattering and randomly sampled four-phonon processes, after a fit of force constants to given forces (2 atoms, 9,261 three-phonon q-points): 93 s on 16 vCPUs (Intel Xeon).", "Together these used 7.3 vCPU-hours."]}}